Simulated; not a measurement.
{"formula": "Sb2S3", "space_group": "C2/m", "property": "electronic permittivity and Born charges", "method": {"name": "HSE06 perturbation theory, with the ions held, on the structure from r²SCAN+rVV10", "program": "dft", "known_error": "In our tests of HSE06 on 19 crystals without moments, the electronic permittivity was typically 2% from the measured one, and at worst 35% too low."}, "notes": ["Those differ slightly, which adds to the error of any difference between the runs, and can by itself fail a check.", "The indices and the reflectance, at normal incidence, hold well below the gap and above the vibrations, and the polarisability is by Clausius and Mossotti's relation. A single permittivity is a mean over directions, and the single index and the reflectance follow from the mean electronic permittivity. The principal indices are listed lowest first, and the birefringence is their spread.", "Tensors have x along a and y in the plane of a and b, and a Born tensor is that of the atom at its site's listed position, with a row for each direction of the field. An element's sites are numbered in the structure's order.", "The structure's stability wasn't tested in HSE06.", "The values leave out spin–orbit coupling.", "The remaining notes are on the crystal's structure and ground state.", "The gap in r²SCAN+rVV10 is typically 20 to 30% too narrow, by our tests."], "caution": "Some of these results are doubtful; see the notes after them.", "structure": {"cell": {"a": 14.374, "b": 3.793, "c": 9.482, "beta": 97.82}, "sites": [["Sb", "4i", 0.0068, 0, 0.2928], ["Sb", "4i", 0.2461, 0, 0.6832], ["S", "4i", 0.1509, 0, 0.1715], ["S", "4i", 0.3533, 0, 0.5034], ["S", "4i", 0.4301, 0, 0.1468]], "relaxed_in": "r²SCAN+rVV10", "starting_structure": "a guess, made by putting other elements into another crystal's structure, and relaxing or resizing it with learned potentials"}, "values": {"electronic_permittivity": 8.92, "refractive_index": 2.99, "principal_refractive_indices": [2.4, 3.038, 3.429], "birefringence": 1.028, "reflectance_below_the_gap": 0.248, "electronic_polarisability_Å3_per_formula_unit": 22.2, "electronic_permittivity_tensor": [[8.72, 0, 1.23], [0, 11.8, 0], [1.23, 0, 6.27]], "born_charges_e": [{"site": "Sb1", "mean": 3.28, "tensor": [[3.83, 0, 0.33], [0, 4.82, 0], [0.7, 0, 1.17]]}, {"site": "Sb2", "mean": 4.14, "tensor": [[3.36, 0, 1.15], [0, 6.6, 0], [0.76, 0, 2.47]]}, {"site": "S1", "mean": -2.45, "tensor": [[-3.01, 0, -0.02], [0, -3.57, 0], [-0.78, 0, -0.78]]}, {"site": "S2", "mean": -2.67, "tensor": [[-2.4, 0, -0.91], [0, -3.53, 0], [-0.45, 0, -2.06]]}, {"site": "S3", "mean": -2.3, "tensor": [[-1.78, 0, -0.54], [0, -4.31, 0], [-0.23, 0, -0.8]]}]}, "measured": ["Measured on Sb2S3 (Pnma): electronic permittivity 9.5 (along c, 320 K, infrared reflectance).", "Measured on Sb2S3 (phase not stated): electronic permittivity 9.5 (single crystal, along c, 90 K, far-infrared reflectivity).", "Measured on Sb2S3 (Pnma): refractive index 3.308 (at 1550 nm, crystalline state, ellipsometry).", "Measured on Sb2S3 (amorphous): refractive index 2.943 (at 800 nm, ellipsometry).", "Measured on Sb2S3 (stibnite, Pnma): size of the birefringence 0.22 (single crystal, at 656 nm, difference of two measured principal indices).", "Measured on Sb2S3 (stibnite, Pnma): size of the birefringence 0.61 (single crystal, at 610 nm, difference of two measured principal indices).", "Measured on Sb2S3 (stibnite, Pnma): size of the birefringence 0.75 (single crystal, at 589 nm, difference of two measured principal indices)."], "ground_state": {"method": "r²SCAN+rVV10", "program": "dft", "energy_above_hull_meV_per_atom": 41, "magnetic_order": "none"}, "notes_on_the_results": {"notes": ["The field's k-mesh was a little too coarse. So HSE06's response is corrected by two thirds of the change that r²SCAN shows from that mesh to a converged one, since HSE06's electronic permittivity changed by about that share in our tests. Uncorrected, the mean electronic permittivity is 8.84.", "Where the gap without exact exchange is narrow or closed, as it is here, HSE06's electronic permittivity can be far off.", "The remaining notes are on the crystal's structure and ground state.", "Started from a learned potential's guess instead, DFT relaxes the crystal into another form, with space group C2/m and 24.91 Å³ per atom, which is 13 meV per atom lower.", "The crystal lies 41 meV per atom above another structure of this formula, one from the Materials Project in space group Pnma."]}, "run_times": {"this_property": ["HSE06 single point (10 atoms, 36 k-points): 19 s on 16 vCPUs (AMD EPYC).", "HSE06 DFPT permittivity and Born charges with their ground state, 2 runs (10 atoms): 9.1 min (36 k-points) and 33 min (144 k-points) on 32 vCPUs (AMD EPYC).", "r²SCAN DFPT permittivity and Born charges with their ground state, 2 runs (10 atoms): 53 s (36 k-points) and 2.8 min (144 k-points) on 16 vCPUs (AMD EPYC).", "r²SCAN DFPT permittivity and Born charges with their ground state (10 atoms, 108 k-points, further k-points of its own for the field's response): 33 s on 16 vCPUs (AMD EPYC).", "Together these used 24 vCPU-hours."]}}